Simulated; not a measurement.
{"formula": "MnInTaO6", "space_group": "P4_2nm", "property": "electronic permittivity and Born charges", "method": {"name": "HSE06 perturbation theory, with the ions held, on the structure from r²SCAN+U (U = 1.7 eV on Mn), in its magnetic order", "program": "dft", "known_error": "In our tests of HSE06 on 15 magnetic insulators, beside four in which it gave no value or didn't finish, the electronic permittivity was typically 6% from the measured one, and no crystal's mean error was much over 10%, except in two compounds of Eu, whose values were 20 and 51% too high."}, "notes": ["The indices and the reflectance, at normal incidence, hold well below the gap and above the vibrations, and the polarisability is by Clausius and Mossotti's relation. A single permittivity is a mean over directions, and the single index and the reflectance follow from the mean electronic permittivity. The principal indices are listed lowest first, and the birefringence is their spread.", "Tensors have x along a and y in the plane of a and b, and a Born tensor is that of the atom at its site's listed position, with a row for each direction of the field. An element's sites are numbered in the structure's order.", "The structure's stability wasn't tested in HSE06.", "The values leave out spin–orbit coupling.", "The remaining notes are on the crystal's structure and ground state.", "In our tests on oxides, the gap in r²SCAN with a U missed measured ones by 0.5 eV on average, and was about as often too wide as too narrow.", "r²SCAN+U can choose the wrong magnetic order, or give one to a crystal that really has none."], "structure": {"cell": {"a": 4.682, "c": 9.207}, "sites": [["Mn", "2a", 0, 0, 0], ["In", "2a", 0, 0, 0.3323], ["Ta", "2a", 0, 0, 0.6637], ["O", "4c", 0.1802, 0.1802, 0.8382], ["O", "4c", 0.1996, 0.1996, 0.1505], ["O", "4c", 0.2125, 0.2125, 0.5139]], "relaxed_in": "r²SCAN+U (U = 1.7 eV on Mn)", "starting_structure": "a calculated one from the Alexandria database"}, "values": {"electronic_permittivity": 5.54, "refractive_index": 2.35, "principal_refractive_indices": [2.317, 2.317, 2.425], "birefringence": 0.107, "reflectance_below_the_gap": 0.163, "electronic_polarisability_Å3_per_formula_unit": 14.5, "electronic_permittivity_tensor": [[5.37, 0, 0], [0, 5.37, 0], [0, 0, 5.88]], "born_charges_e": [{"site": "Mn", "mean": 4.93, "tensor": [[4.76, -0.92, 0], [-0.92, 4.76, 0], [0, 0, 5.26]]}, {"site": "In", "mean": 3.79, "tensor": [[3.67, -0.46, 0], [-0.46, 3.67, 0], [0, 0, 4.02]]}, {"site": "Ta", "mean": 7.31, "tensor": [[7.06, -0.96, 0], [-0.96, 7.06, 0], [0, 0, 7.8]]}, {"site": "O1", "mean": -2.54, "tensor": [[-1.96, -0.8, 0.03], [-0.8, -1.96, 0.03], [0.02, 0.02, -3.7]]}, {"site": "O2", "mean": -2.72, "tensor": [[-2.88, -1.65, -0.53], [-1.65, -2.88, -0.53], [-0.63, -0.63, -2.41]]}, {"site": "O3", "mean": -2.75, "tensor": [[-2.91, -1.74, 0.91], [-1.74, -2.91, 0.91], [0.62, 0.62, -2.44]]}]}, "ground_state": {"method": "r²SCAN+U", "program": "dft", "energy_above_hull_meV_per_atom": 62, "magnetic_order": "antiferromagnetic"}, "run_times": {"this_property": ["HSE06 single point (36 atoms, 16 k-points, spin-polarised): 63 s on 16 vCPUs (Intel Xeon).", "HSE06 DFPT permittivity and Born charges with their ground state (36 atoms, 16 k-points, further k-points of its own for the field's response, spin-polarised): 6.3 min on 32 vCPUs (Intel Xeon).", "Together these used 3.7 vCPU-hours."]}}